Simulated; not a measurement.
{"formula": "BiVO4", "space_group": "I4_1/a", "property": "the gap in a hybrid whose exact exchange follows the crystal's screening at every distance", "method": {"name": "a range-separated dielectric-dependent hybrid, starting from the crystal as relaxed in r²SCAN", "program": "dft", "run_in": "DD-RSH-CAM with spin–orbit coupling", "in_general": "DD-RSH-CAM (Chen et al., 2018, Phys. Rev. Materials 2, 073803) has full exact exchange at short range, and at long range a share 1/ε∞, by r²SCAN. Elements beyond Ni bring spin–orbit coupling, except beside some lanthanides. Zero-point motion is omitted. On 37 semiconductors without O or Cu, at measured cells, its mean error was 0.16 eV, and plain HSE06's 0.22. Many oxides' gaps are 0.5 to 1 eV too wide. The DFT code gives the permittivity, the screening and the levels. Our own scripts fit the range, and find the band edges, taking levels between the k-mesh's points from a like hybrid of shorter range.", "caveats": ["Where a band edge is made of d levels whose shell isn't full, DD-RSH-CAM's gap can be far too wide: by 1 to 3 eV in the monoxides from MnO to NiO (Liu et al., 2020, J. Phys.: Condens. Matter 32, 015502). In our tests it is 0.7 eV too wide in TiO₂, whose shell is empty, and in LiCoO₂, whose cobalt has no moment, it is 6.5 eV where HSE06 gives 4.2."]}, "notes": ["The DFT code calculated the crystal as relaxed in r²SCAN, with no atom moved, and made its orbitals self-consistent in the dielectric-dependent hybrid DD-RSH-CAM. Here its share of exact exchange falls from 100% at short range to 15.5% at long range, and the rest is PBE's. The share is half way down when two electrons are 0.35 Å apart.", "Where a band edge is made of d levels whose shell isn't full, DD-RSH-CAM's gap can be far too wide: by 1 to 3 eV in the monoxides from MnO to NiO (Liu et al., 2020, J. Phys.: Condens. Matter 32, 015502). In our tests it is 0.7 eV too wide in TiO₂, whose shell is empty, and in LiCoO₂, whose cobalt has no moment, it is 6.5 eV where HSE06 gives 4.2."], "structure": {"origin_choice": 2, "cell": {"a": 5.121, "c": 11.624}, "sites": [["Bi", "4a", 0, 0.25, 0.125], ["V", "4b", 0, 0.25, 0.625], ["O", "16f", 0.1391, -0.001, 0.2963]], "relaxed_in": "r²SCAN", "starting_structure": "a calculated one from the Materials Project"}, "values": {"band_gap_by_DD-RSH-CAM_in_eV": 3.71, "excess_of_the_least_direct_gap_over_the_band_gap_by_DD-RSH-CAM_in_eV": 0.09, "electronic_permittivity_by_r²SCAN": 6.46, "inverse_range_of_the_screening_in_Å⁻¹": 1.36}, "notes_on_the_results": {"notes": ["The share at long range is the inverse of the electronic permittivity, which by perturbation theory in r²SCAN is 6.46, the mean of the principal values 5.78, 6.79 and 6.79.", "The inverse range, μ = 1.36 Å⁻¹, is fitted to the screening, as calculated at 614 wavevectors in the random-phase approximation on r²SCAN's bands.", "Band gap in DD-RSH-CAM, with spin–orbit coupling: 3.71 eV, indirect, from a point near k = (0.32, 0.35, 0) to a point near k = (0.09, 0.5, 0). The least direct gap is 3.80 eV, at a point near k = (0.11, 0.46, 0). Without the coupling the band gap is 3.91 eV. Here k is in the reciprocal axes of the conventional cell."]}, "run_times": {"this_calculation": ["r²SCAN DFPT permittivity and Born charges with their ground state (12 atoms, 128 k-points, 128-point k-mesh for the density and further k-points of its own for the field's response): 9 s on 16 vCPUs (Intel Xeon).", "RPA@r²SCAN dielectric matrix at one q-point with its ground state (12 atoms, 9 k-points, 636 empty bands, 150 eV screening cutoff): 7 s on 16 vCPUs (AMD EPYC).", "DD-RSH-CAM single point (12 atoms, 75 k-points): 27 s on 16 vCPUs (Intel Xeon).", "DD-RSH-CAM's screened stand-in single point with band energies (12 atoms, 75 k-points, bands at 7 k-points): 64 s on 16 vCPUs (Intel Xeon).", "DD-RSH-CAM+SOC single point (12 atoms, 75 k-points): 2.5 min on 16 vCPUs (Intel Xeon).", "DD-RSH-CAM's screened stand-in+SOC single point with band energies (12 atoms, 75 k-points, bands at 4 k-points): 4.3 min on 16 vCPUs (Intel Xeon).", "Together these used 2.3 vCPU-hours."]}}